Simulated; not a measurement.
{"series": "Core levels after a step on several surfaces: Cu(acac)₂ dissociates at its bond to acac", "what_changes": "the surface", "about": "These values are gathered from the members' own records, and the series may have further members that aren't given here. A pair of members is compared in the methods that have both. The methods disagree on it if two put it in opposite orders, each by more than any stated margin, and it's otherwise too close to tell if one is within that margin. Signs are counted likewise. A percentage is null where the mean size is within the margin. Agreement between methods doesn't show that they're right.", "quantities": [{"quantity": "Cu 2p3/2 binding energy from the Fermi level, in eV", "methods_and_checks": ["Plane-wave PAW DFT in VASP 6.6.1, as the difference of total energies with and without a core hole, corrected on a surface for the hole's periodic images. Each functional takes the same structure, which r²SCAN+rVV10 in our DFT code relaxed, mostly from a learned potential's proposal. Each element's binding energies are tied to one measured line, so the functionals' agreement on their size shows little, and it's their changes between members that test them. The runs have a frozen core, and on our test molecules r²SCAN's 2p shifts of Al, Si, P and S were on average 6 to 7% larger than all-electron PySCF's, by up to 0.6 eV, and some metals' were off by as large a share or more. A small shift whose initial- and final-state parts nearly cancel can be off by a larger one. A member with unlike atoms of an element gives the sort that its note names. Unless the quantity names an element, that atom can be of another element from one member to the next, as the one that binds comes first. Outside metals each face has its own zero, its vacuum level, so a change of binding energy between faces includes that of their potentials, and spectra wouldn't show it as it stands. Members can differ in their site and coverage, and their own records have the known errors."], "members": [{"member": "bare Al(111)", "note": "2p3/2 of Cu in C5H7CuO2, bonded to O, and to 3 Al of the surface; its sort is unchecked against measurements", "r²SCAN": 933.02, "RPBE": 932.99, "PBEsol": 933.0}, {"member": "bare Cu(111)", "note": "2p3/2 of Cu in C10H14CuO4, bonded to 2 O and C, and to 3 Cu of the surface; its sort is unchecked against measurements", "r²SCAN": 931.87, "RPBE": 931.88, "PBEsol": 931.9}, {"member": "bare Ir(111)", "note": "2p3/2 of Cu in C5H7CuO2, bonded to 2 O, and to 3 Ir of the surface; its own record has a doubt; its sort is unchecked against measurements", "r²SCAN": 931.64, "RPBE": 931.72, "PBEsol": 931.76}, {"member": "bare Mo(110)", "note": "2p3/2 of Cu in C10H14CuO4, bonded to O and C, and to 3 Mo of the surface; its sort is unchecked against measurements", "r²SCAN": 932.72, "RPBE": 932.69, "PBEsol": 932.71}, {"member": "bare Rh(111)", "note": "2p3/2 of Cu in C5H7CuO2, bonded to 2 O, and to 3 Rh of the surface; its sort is unchecked against measurements", "r²SCAN": 931.55, "RPBE": 931.57, "PBEsol": 931.6}, {"member": "bare Ru(0001)", "note": "2p3/2 of Cu in C5H7CuO2, bonded to O, and to 3 Ru of the surface; its sort is unchecked against measurements", "r²SCAN": 932.11, "RPBE": 932.11, "PBEsol": 932.1}, {"member": "bare W(110)", "note": "2p3/2 of Cu in C5H7CuO2, bonded to 2 O, and to 2 W of the surface; its own record has a doubt; its sort is unchecked against measurements", "r²SCAN": 932.46, "RPBE": 932.48, "PBEsol": 932.52}], "agreement": {"margin": 0.1, "all methods": {"on_each_member's_sign": {"agree": 7, "disagree": 0}, "on_each_pair's_order": {"agree": 20, "disagree": 0, "too_close_to_tell": 1}}, "RPBE against r²SCAN": {"on_each_member's_sign": {"agree": 7, "disagree": 0}, "on_each_pair's_order": {"agree": 20, "disagree": 0, "too_close_to_tell": 1}, "mean_difference": 0.01, "mean_absolute_difference_as_percent_of_the_mean_size": 0.0, "mean_absolute_difference_in_changes_between_members_as_percent_of_their_mean_size": 6.3}, "PBEsol against r²SCAN": {"on_each_member's_sign": {"agree": 7, "disagree": 0}, "on_each_pair's_order": {"agree": 20, "disagree": 0, "too_close_to_tell": 1}, "mean_difference": 0.0314, "mean_absolute_difference_as_percent_of_the_mean_size": 0.0, "mean_absolute_difference_in_changes_between_members_as_percent_of_their_mean_size": 8.7}}}, {"quantity": "O 1s binding energy from the Fermi level, in eV", "methods_and_checks": ["Plane-wave PAW DFT in VASP 6.6.1, as the difference of total energies with and without a core hole, corrected on a surface for the hole's periodic images. Each functional takes the same structure, which r²SCAN+rVV10 in our DFT code relaxed, mostly from a learned potential's proposal. Each element's binding energies are tied to one measured line, so the functionals' agreement on their size shows little, and it's their changes between members that test them. The runs have a frozen core, and on our test molecules r²SCAN's 2p shifts of Al, Si, P and S were on average 6 to 7% larger than all-electron PySCF's, by up to 0.6 eV, and some metals' were off by as large a share or more. A small shift whose initial- and final-state parts nearly cancel can be off by a larger one. A member with unlike atoms of an element gives the sort that its note names. Unless the quantity names an element, that atom can be of another element from one member to the next, as the one that binds comes first. Outside metals each face has its own zero, its vacuum level, so a change of binding energy between faces includes that of their potentials, and spectra wouldn't show it as it stands. Members can differ in their site and coverage, and their own records have the known errors."], "members": [{"member": "bare Al(111)", "note": "1s of O in C5H7O2, bonded to C, and to Al of the surface; its sort is unchecked against measurements", "r²SCAN": 531.79, "RPBE": 531.65, "PBEsol": 531.83}, {"member": "bare Cu(111)", "note": "1s of O in C10H14CuO4, bonded to C, and to Cu of the surface; its sort is unchecked against measurements", "r²SCAN": 530.91, "RPBE": 530.82, "PBEsol": 530.94}, {"member": "bare Ir(111)", "note": "1s of O in C5H7O2, bonded to C, and to Ir of the surface; the mean of 1 at 531.03 and 1 at 531.30 in r²SCAN; its own record has a doubt; its sort is unchecked against measurements", "r²SCAN": 531.16, "RPBE": 531.11, "PBEsol": 531.23}, {"member": "bare Mo(110)", "note": "1s of O in C10H14CuO4, bonded to C, and to 2 Mo of the surface; the mean of 1 at 531.07 and 1 at 532.19 in r²SCAN; its sort is unchecked against measurements", "r²SCAN": 531.63, "RPBE": 531.63, "PBEsol": 531.82}, {"member": "bare Rh(111)", "note": "1s of O in C5H7O2, bonded to C, and to 2 Rh of the surface; its sort is unchecked against measurements", "r²SCAN": 530.42, "RPBE": 530.48, "PBEsol": 530.7}, {"member": "bare Ru(0001)", "note": "1s of O in C5H7O2, bonded to C, and to Ru of the surface; the mean of 1 at 530.54 and 1 at 531.30 in r²SCAN; its sort is unchecked against measurements", "r²SCAN": 530.92, "RPBE": 530.88, "PBEsol": 531.03}, {"member": "bare W(110)", "note": "1s of O in C5H7O2, bonded to C, and to 3 W of the surface; its own record has a doubt; its sort is unchecked against measurements", "r²SCAN": 532.12, "RPBE": 532.17, "PBEsol": 532.37}], "agreement": {"margin": 0.1, "all methods": {"on_each_member's_sign": {"agree": 7, "disagree": 0}, "on_each_pair's_order": {"agree": 19, "disagree": 0, "too_close_to_tell": 2}}, "RPBE against r²SCAN": {"on_each_member's_sign": {"agree": 7, "disagree": 0}, "on_each_pair's_order": {"agree": 19, "disagree": 0, "too_close_to_tell": 2}, "mean_difference": -0.03, "mean_absolute_difference_as_percent_of_the_mean_size": 0.0, "mean_absolute_difference_in_changes_between_members_as_percent_of_their_mean_size": 12.3}, "PBEsol against r²SCAN": {"on_each_member's_sign": {"agree": 7, "disagree": 0}, "on_each_pair's_order": {"agree": 19, "disagree": 0, "too_close_to_tell": 2}, "mean_difference": 0.139, "mean_absolute_difference_as_percent_of_the_mean_size": 0.0, "mean_absolute_difference_in_changes_between_members_as_percent_of_their_mean_size": 17.0}}}, {"quantity": "C 1s binding energy from the Fermi level, in eV", "methods_and_checks": ["Plane-wave PAW DFT in VASP 6.6.1, as the difference of total energies with and without a core hole, corrected on a surface for the hole's periodic images. Each functional takes the same structure, which r²SCAN+rVV10 in our DFT code relaxed, mostly from a learned potential's proposal. Each element's binding energies are tied to one measured line, so the functionals' agreement on their size shows little, and it's their changes between members that test them. The runs have a frozen core, and on our test molecules r²SCAN's 2p shifts of Al, Si, P and S were on average 6 to 7% larger than all-electron PySCF's, by up to 0.6 eV, and some metals' were off by as large a share or more. A small shift whose initial- and final-state parts nearly cancel can be off by a larger one. A member with unlike atoms of an element gives the sort that its note names. Unless the quantity names an element, that atom can be of another element from one member to the next, as the one that binds comes first. Outside metals each face has its own zero, its vacuum level, so a change of binding energy between faces includes that of their potentials, and spectra wouldn't show it as it stands. Members can differ in their site and coverage, and their own records have the known errors."], "members": [{"member": "bare Al(111)", "note": "1s of C in C5H7O2, bonded to O and 2 C; its sort is unchecked against measurements", "r²SCAN": 285.74, "RPBE": 285.59, "PBEsol": 285.75}, {"member": "bare Cu(111)", "note": "1s of C in C10H14CuO4, bonded to H and 2 C, and to Cu of the surface; its sort is unchecked against measurements", "r²SCAN": 283.86, "RPBE": 283.85, "PBEsol": 283.9}, {"member": "bare Ir(111)", "note": "1s of C in C5H7O2, bonded to H and 2 C, and to Ir of the surface; its own record has a doubt; its sort is unchecked against measurements", "r²SCAN": 284.2, "RPBE": 284.2, "PBEsol": 284.28}, {"member": "bare Mo(110)", "note": "1s of C in C10H14CuO4, bonded to O and 2 C, and to 2 Mo of the surface; its sort is unchecked against measurements", "r²SCAN": 285.51, "RPBE": 285.53, "PBEsol": 285.71}, {"member": "bare Rh(111)", "note": "1s of C in C5H7O2, bonded to O and 2 C, and to Rh of the surface; its sort is unchecked against measurements", "r²SCAN": 284.95, "RPBE": 285.0, "PBEsol": 285.16}, {"member": "bare Ru(0001)", "note": "1s of C in C5H7O2, bonded to O and 2 C, and to Ru of the surface; its sort is unchecked against measurements", "r²SCAN": 285.96, "RPBE": 285.88, "PBEsol": 286.04}, {"member": "bare W(110)", "note": "1s of C in C5H7CuO2, bonded to H and 2 C, and to 2 W of the surface; its own record has a doubt; its sort is unchecked against measurements", "r²SCAN": 284.4, "RPBE": 284.46, "PBEsol": 284.58}], "agreement": {"margin": 0.1, "all methods": {"on_each_member's_sign": {"agree": 7, "disagree": 0}, "on_each_pair's_order": {"agree": 20, "disagree": 0, "too_close_to_tell": 1}}, "RPBE against r²SCAN": {"on_each_member's_sign": {"agree": 7, "disagree": 0}, "on_each_pair's_order": {"agree": 20, "disagree": 0, "too_close_to_tell": 1}, "mean_difference": -0.0157, "mean_absolute_difference_as_percent_of_the_mean_size": 0.0, "mean_absolute_difference_in_changes_between_members_as_percent_of_their_mean_size": 8.8}, "PBEsol against r²SCAN": {"on_each_member's_sign": {"agree": 7, "disagree": 0}, "on_each_pair's_order": {"agree": 20, "disagree": 0, "too_close_to_tell": 1}, "mean_difference": 0.114, "mean_absolute_difference_as_percent_of_the_mean_size": 0.0, "mean_absolute_difference_in_changes_between_members_as_percent_of_their_mean_size": 9.7}}}, {"quantity": "shift from the substrate's own line, of a surface atom that the species has changed, in eV", "methods_and_checks": ["Plane-wave PAW DFT in VASP 6.6.1, as the difference of total energies with and without a core hole, corrected on a surface for the hole's periodic images. Each functional takes the same structure, which r²SCAN+rVV10 in our DFT code relaxed, mostly from a learned potential's proposal. Each element's binding energies are tied to one measured line, so the functionals' agreement on their size shows little, and it's their changes between members that test them. The runs have a frozen core, and on our test molecules r²SCAN's 2p shifts of Al, Si, P and S were on average 6 to 7% larger than all-electron PySCF's, by up to 0.6 eV, and some metals' were off by as large a share or more. A small shift whose initial- and final-state parts nearly cancel can be off by a larger one. A member with unlike atoms of an element gives the sort that its note names. Unless the quantity names an element, that atom can be of another element from one member to the next, as the one that binds comes first. Outside metals each face has its own zero, its vacuum level, so a change of binding energy between faces includes that of their potentials, and spectra wouldn't show it as it stands. Members can differ in their site and coverage, and their own records have the known errors."], "members": [{"member": "bare Al(111)", "note": "2p3/2 of surface Al bonded to 8 Al, and to O of the species; its sort is unchecked against measurements", "r²SCAN": 0.5, "RPBE": 0.51, "PBEsol": 0.49}, {"member": "bare Cu(111)", "note": "2p3/2 of surface Cu bonded to 9 Cu, and to O of the species; its sort is unchecked against measurements", "r²SCAN": -0.41, "RPBE": -0.41, "PBEsol": -0.41}, {"member": "bare Ir(111)", "note": "4f7/2 of surface Ir bonded to 9 Ir, and to O of the species; its own record has a doubt; its sort is unchecked against measurements", "r²SCAN": -0.15, "RPBE": -0.17, "PBEsol": -0.15}, {"member": "bare Mo(110)", "note": "3d5/2 of surface Mo bonded to 10 Mo, and to O and Cu of the species; its sort is unchecked against measurements", "r²SCAN": 0.08, "RPBE": 0.05, "PBEsol": 0.06}, {"member": "bare Rh(111)", "note": "3d5/2 of surface Rh bonded to 9 Rh, and to O of the species; its sort is unchecked against measurements", "r²SCAN": -0.17, "RPBE": -0.19, "PBEsol": -0.18}, {"member": "bare Ru(0001)", "note": "3d5/2 of surface Ru bonded to 9 Ru, and to O of the species; its sort is unchecked against measurements", "r²SCAN": -0.11, "RPBE": -0.1, "PBEsol": -0.07}, {"member": "bare W(110)", "note": "4f7/2 of surface W bonded to 10 W, and to O and Cu of the species; its own record has a doubt; its sort is unchecked against measurements", "r²SCAN": -0.06, "RPBE": -0.05, "PBEsol": -0.04}], "agreement": {"margin": 0.1, "all methods": {"on_each_member's_sign": {"agree": 4, "disagree": 0, "too_close_to_tell": 3}, "on_each_pair's_order": {"agree": 15, "disagree": 0, "too_close_to_tell": 6}}, "RPBE against r²SCAN": {"on_each_member's_sign": {"agree": 4, "disagree": 0, "too_close_to_tell": 3}, "on_each_pair's_order": {"agree": 15, "disagree": 0, "too_close_to_tell": 6}, "mean_difference": -0.00571, "mean_absolute_difference_as_percent_of_the_mean_size": 6.8, "mean_absolute_difference_in_changes_between_members_as_percent_of_their_mean_size": 6.3}, "PBEsol against r²SCAN": {"on_each_member's_sign": {"agree": 4, "disagree": 0, "too_close_to_tell": 3}, "on_each_pair's_order": {"agree": 15, "disagree": 0, "too_close_to_tell": 6}, "mean_difference": 0.00286, "mean_absolute_difference_as_percent_of_the_mean_size": 6.8, "mean_absolute_difference_in_changes_between_members_as_percent_of_their_mean_size": 7.5}}}]}